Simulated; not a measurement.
{"formula": "Ag2V4O11", "space_group": "C2/m", "property": "point defect", "of": {"defect": "O vacancy", "site": ["O", "4i", 0.1782, 0, 0.0172]}, "method": {"name": "HSE06 supercell at one k-point, with the atoms held where r²SCAN left them after a search in PBEsol, and corrected for its size", "program": "VASP 6.6.1, with our DFT code for the band gap and the permittivities, and pydefect 0.10.1 for the correction", "known_error": "Seven anion vacancies' levels were 0.5 eV from measured ones on average."}, "notes": ["The remaining notes are on the crystal's structure and ground state.", "r²SCAN puts Cu's and Ag's filled d levels too high, so such a compound's gap is typically 0.8 to 1.5 eV too narrow, and can close."], "caution": "Some of these results are doubtful; see the notes after them.", "structure": {"cell": {"a": 15.271, "b": 3.542, "c": 9.449, "beta": 127.24}, "sites": [["Ag", "4i", 0.1172, 0, 0.7261], ["V", "4i", 0.1461, 0, 0.15], ["V", "4i", 0.3663, 0, 0.5776], ["O", "2a", 0, 0, 0], ["O", "4i", 0.1652, 0, 0.4092], ["O", "4i", 0.1782, 0, 0.0172], ["O", "4i", 0.3187, 0, 0.3584], ["O", "4i", 0.3465, 0, 0.7819], ["O", "4i", 0.5005, 0, 0.3119]], "relaxed_in": "r²SCAN", "starting_structure": "a measured one from the Crystallography Open Database"}, "values": {"host_band_gap_eV": 1.9, "stable_charges": [2, 1, 0], "further_charges_may_be_stable": true, "transition_levels": [{"charges": "+2/+1", "above_valence_band_eV": 0.82, "below_conduction_band_eV": 1.08}, {"charges": "+1/0", "above_valence_band_eV": null, "below_conduction_band_eV": null}]}, "ground_state": {"method": "r²SCAN", "program": "our DFT code", "energy_above_hull_meV_per_atom": 4, "magnetic_order": "none"}, "notes_on_the_results": {"notes": ["Charges from +2 to 0 were calculated, in a supercell of 102 atoms whose images lie 10.1 Å apart. There, at one mean-value k-point, away from Γ, VASP relaxed nine defect structures with PBEsol, and then, with r²SCAN, the best at each charge that the defect held. A relaxation stops, often at its first step in the second functional, once it is predicted to gain under 4 meV more in the first or 8 meV in the second, and that gain is counted. One that runs out of steps may have up to 50 meV left. The size correction (after Kumagai and Oba) uses a static permittivity of 10 to 51 by axis. Of three sites it is on the one that is lowest at a charge of +2, by 0.05 and 1.39 eV in PBEsol. Its other charges were started only there, and on another site its levels may differ. Of the six sites that O has, only three were calculated.", "VASP then ran HSE06 on three of the defect's structures and on the perfect cell, with the atoms held. Those are the states that were stable in r²SCAN or might become so, and the hybrid hasn't tested any other charge. The valence-band top is the perfect cell's highest level, moved by r²SCAN's step from its k-point to the true top, and the gap of 1.9 eV is HSE06's by our DFT code.", "As the Fermi level rises through the gap, the defect's charge goes from +2 to +1, then 0. (+2/+1) lies 0.82 eV above the valence-band top and 1.08 eV below the conduction-band bottom. (+1/0) isn't settled: at a charge of 0, a further electron may well be held like the one before it, but this method can't show by how much. It isn't known whether the defect can turn negative.", "Counting from the valence-band top, the study from r²SCAN's energies, in the same gap, has (+2/+1) at 1.49 eV; (+1/0) not settled. That study's energy at a charge of +1 isn't plain r²SCAN's, whose self-interaction tends to spread a carrier. The trapped electron's energy is taken from its orbital, as calculated in the same structure without that carrier.", "At a charge of +2, its nearest V (at first 1.60 Å away) moves about 0.4 Å outwards. At a charge of +1, with one unpaired electron and 75% of the atoms' spin on one V, its nearest V (at first 1.60 Å away) moves about 0.35 Å outwards.", "At a charge of +1, HSE06 leaves a force of 1.1 eV/Å, net of any in the perfect cell, on an atom, so that state might gain up to some tenths of an eV by relaxing. With self-interaction taken out, the study in r²SCAN traps an electron 0.41 eV from the conduction-band bottom, at a charge of +1. Methods can differ by half an eV or more on such a carrier, even on one structure."]}, "run_times": {"this_property": ["Our DFT code, r²SCAN single point (17 atoms, 48 k-points): 9 s on 4 vCPUs (AMD EPYC).", "Our DFT code, HSE06 single point with band energies (17 atoms, 81 k-points, bands at 8 k-points): 3.9 min on 16 vCPUs (AMD EPYC).", "Our DFT code, r²SCAN single point with band energies (17 atoms, 108 k-points, bands at 4 k-points): 21 s on 4 vCPUs (AMD EPYC).", "Our DFT code, r²SCAN DFPT Γ-point phonons, permittivity and Born charges with their ground state (17 atoms, 120 k-points, further k-points of its own for the field's response): 73 s on 16 vCPUs (AMD EPYC).", "pydefect, finite-size charge corrections, 15 runs: 2 to 4 s each on 4 vCPUs (AMD EPYC), summing to 43 s.", "Its runs, timed or not, include those on the perfect crystal, and the semilocal search for the defect's structures."]}}